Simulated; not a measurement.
{"formula": "Sc6Ru5As", "space_group": "Immm", "property": "Mössbauer parameters", "of": {"nucleus": "99Ru"}, "method": {"name": "r²SCAN", "program": "dft", "known_error": "In our tests its isomer shifts missed 11 measured ones by 0.06 mm/s on average, of a range of 1.9."}, "notes": ["The parameters are for atoms at rest. Velocities are for the γ ray of 89.4 keV. The coupling is eQVzz, for the excited level's tabulated quadrupole moment Q of +231 mb (Stone, IAEA, INDC(NDS)-0833, 2021). A site's number counts its element's sites in the structure's order.", "The isomer shift is against Ru metal, from the density at the nucleus by a straight line that is fitted to the measured shifts of 11 sites. Four of those are complex ions, which we calculated in salts of our own choice. We haven't compared this nucleus's calculated couplings with measured ones."], "values": {"sites": {"Ru1": {"isomer_shift_mm_per_s": -0.07, "quadrupole_coupling_mm_per_s": 0.84, "Vzz_1e21_V_per_m2": 10.9, "asymmetry": 0.25, "Vzz_axis": "along b"}, "Ru2": {"isomer_shift_mm_per_s": -0.13, "quadrupole_coupling_mm_per_s": -0.06, "Vzz_1e21_V_per_m2": -0.79, "asymmetry": 0.22, "Vzz_axis": "along b"}, "Ru3": {"isomer_shift_mm_per_s": -0.12, "quadrupole_coupling_mm_per_s": -0.6, "Vzz_1e21_V_per_m2": -7.71, "asymmetry": 0.19, "Vzz_axis": "along b"}}, "mean_isomer_shift_mm_per_s": -0.11}, "structure": {"cell": {"a": 4.506, "b": 6.546, "c": 13.53}, "sites": [["Sc", "4g", 0, 0.2348, 0], ["Sc", "8l", 0, 0.2574, 0.3293], ["Ru", "2b", 0, 0.5, 0.5], ["Ru", "4i", 0, 0, 0.1674], ["Ru", "4j", 0.5, 0, 0.3361], ["As", "2c", 0.5, 0.5, 0]], "relaxed_in": "r²SCAN", "starting_structure": "a calculated one from the Alexandria database"}, "ground_state": {"method": "r²SCAN", "program": "dft", "energy_above_hull_meV_per_atom": 35, "magnetic_order": "none"}, "notes_on_the_results": {"notes": ["At Ru2, a coarser mesh of k-points changes the quadrupole coupling by 0.01 mm/s.", "By Löwdin's projections, Ru1's d orbitals hold 7.56 electrons, and dxy + dx²−y² − (dxz + dyz)/2 − dz² is +0.01, with z along the axis of Vzz; Ru2's d orbitals hold 7.56 electrons, and dxy + dx²−y² − (dxz + dyz)/2 − dz² is −0.03, with z along the axis of Vzz; Ru3's d orbitals hold 7.63 electrons, and dxy + dx²−y² − (dxz + dyz)/2 − dz² is 0.00, with z along the axis of Vzz. These counts move charge from anions to cations, so they compare only between sites with like neighbours, and to about 0.03 electron. A positive imbalance makes Vzz more positive, but uneven p orbitals, which aren't counted, often outweigh it."]}, "run_times": {"this_property": ["r²SCAN single point with electric field gradients, 2 runs (12 atoms): 14 s (480 k-points) and 19 s (960 k-points) on 16 vCPUs (AMD EPYC).", "r²SCAN single point (12 atoms, 480 k-points): 16 s on 16 vCPUs (AMD EPYC).", "Together these used 13 vCPU-minutes."]}}